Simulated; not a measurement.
{"formula": "TiMnNi2Pt2Al2", "space_group": "P-4m2", "property": "magnetic moments under pressure", "method": {"name": "r²SCAN, from cells of slightly less and more volume with the shape and atoms relaxed, at 0 K", "program": "dft", "known_error": "In our tests of r²SCAN on three strongly magnetic metals, the net moment's fall with pressure was within 12% of the measured one in two of them, but three times too small in YFe₂, and in 29 crystals whose d ln m/d ln V was 1 or more, another meta-GGA found no magnetic order in half, and typically differed by a factor of two in the rest."}, "notes": ["The values leave out spin–orbit coupling.", "The remaining notes are on the crystal's structure and ground state.", "r²SCAN can give a metal moments that are too large, or that the real one lacks, and can choose the wrong order."], "caution": "Some of these results are doubtful; see the notes after them.", "structure": {"cell": {"a": 4.387, "c": 5.699}, "sites": [["Ti", "1a", 0, 0, 0], ["Mn", "1c", 0.5, 0.5, 0.5], ["Ni", "2g", 0, 0.5, 0.2544], ["Pt", "2g", 0, 0.5, 0.7578], ["Al", "1b", 0.5, 0.5, 0], ["Al", "1d", 0, 0, 0.5]], "relaxed_in": "r²SCAN", "starting_structure": "a calculated one from the Open Quantum Materials Database"}, "values": {"log_moment_slope_with_log_volume": 0.95, "hydrostatic_bulk_modulus_GPa": 179}, "ground_state": {"method": "r²SCAN", "program": "dft", "energy_above_hull_meV_per_atom": 24, "magnetic_order": "ferromagnetic", "kind_of_order_is_decided_in_this_method": false}, "notes_on_the_results": {"notes": ["With 2% less and more volume (steps of 0.02 in ln V), and the shape and atoms relaxed, in the same magnetic order, the pressure changes by +3.73 and −3.41 GPa, which is a bulk modulus of 179 GPa. Each 1% of volume changes a by 0.32% and c by 0.36%.", "The integral of the spin density's size, which is 0.72 μB per atom, changes by −2.04% when squeezed and by +1.78% when stretched, so d ln m/d ln V is 0.95. The net moment changes by −0.109 and +0.093 μB per formula unit.", "Its elastic constants didn't settle whether the structure is mechanically stable, and these results are for it with its symmetry kept.", "The remaining notes are on the crystal's structure and ground state.", "The magnetic order is undecided, since the lowest states are too close to rank with confidence."]}, "run_times": {"this_property": ["r²SCAN relaxation in a fixed cell, 7 runs (8 atoms, 768 k-points, spin-polarised): from 17 s (4 steps) to 22 s (2 steps) on 16 vCPUs (AMD EPYC), summing to 2.3 min."]}}